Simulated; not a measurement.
{"formula": "C5H9LuN2O8", "space_group": "C222_1", "property": "electronic permittivity and Born charges", "method": {"name": "HSE06 perturbation theory, with the ions held, on the structure from r²SCAN+rVV10", "program": "dft", "known_error": "In our tests of HSE06 on 19 crystals without moments, the electronic permittivity was typically 2% from the measured one, and at worst 35% too low, but no tested crystal was molecular or hydrogen-bonded."}, "notes": ["The indices and the reflectance, at normal incidence, hold well below the gap and above the vibrations, and the polarisability is by Clausius and Mossotti's relation. A single permittivity is a mean over directions, and the single index and the reflectance follow from the mean electronic permittivity. The principal indices are listed lowest first, and the birefringence is their spread.", "Tensors have x along a and y in the plane of a and b, and a Born tensor is that of the atom at its site's listed position, with a row for each direction of the field. An element's sites are numbered in the structure's order.", "The structure's stability wasn't tested in HSE06.", "The remaining notes are on the crystal's structure and ground state.", "The gap in r²SCAN+rVV10 is typically 20 to 30% too narrow, by our tests."], "structure": {"cell": {"a": 6.561, "b": 18.155, "c": 8.287}, "sites": [["N", "8c", 0.1417, 0.0603, 0.1662], ["H", "4a", 0.747, 0, 0], ["H", "4b", 0, 0.1537, 0.25], ["H", "4b", 0, 0.8111, 0.25], ["H", "8c", 0.1605, 0.0046, 0.1724], ["H", "8c", 0.2093, 0.2088, 0.4417], ["H", "8c", 0.2396, 0.0915, 0.0994], ["Lu", "4b", 0, 0.3567, 0.25], ["C", "4a", 0.5788, 0, 0], ["C", "4b", 0, 0.0937, 0.25], ["C", "4b", 0, 0.8717, 0.25], ["C", "8c", 0.2343, 0.2554, 0.5251], ["O", "8c", 0.013, 0.4491, 0.4284], ["O", "8c", 0.1669, 0.096, 0.7275], ["O", "8c", 0.173, 0.3178, 0.4816], ["O", "8c", 0.177, 0.257, 0.1565]], "relaxed_in": "r²SCAN+rVV10", "starting_structure": "a measured one from the Crystallography Open Database"}, "values": {"electronic_permittivity": 2.45, "refractive_index": 1.57, "principal_refractive_indices": [1.533, 1.567, 1.599], "birefringence": 0.066, "reflectance_below_the_gap": 0.049, "electronic_polarisability_Å3_per_formula_unit": 19.2, "electronic_permittivity_tensor": [[2.46, 0, 0], [0, 2.56, 0], [0, 0, 2.35]], "born_charges_e": [{"site": "N", "mean": -0.99, "tensor": [[-1.15, 0.4, 0.49], [-0.02, -0.82, 0.06], [0.51, -0.3, -1.0]]}, {"site": "H1", "mean": 0.0, "tensor": [[-0.23, 0, 0], [0, 0.07, 0.02], [0, 0.03, 0.15]]}, {"site": "H2", "mean": 0.23, "tensor": [[0.18, 0, -0.03], [0, 0.3, 0], [-0.02, 0, 0.22]]}, {"site": "H3", "mean": 0.01, "tensor": [[0.11, 0, 0.02], [0, -0.21, 0], [0.04, 0, 0.14]]}, {"site": "H4", "mean": 0.5, "tensor": [[0.33, -0.1, 0.06], [-0.05, 0.79, -0.11], [0.06, 0.03, 0.37]]}, {"site": "H5", "mean": 0.0, "tensor": [[0.11, -0.04, -0.06], [0, -0.13, -0.11], [-0.04, -0.15, 0.02]]}, {"site": "H6", "mean": 0.54, "tensor": [[0.52, 0.18, -0.19], [0.14, 0.58, -0.18], [-0.18, -0.22, 0.52]]}, {"site": "Lu", "mean": 4.19, "tensor": [[4.23, 0, 0.25], [0, 4.36, 0], [0.13, 0, 3.97]]}, {"site": "C1", "mean": 1.79, "tensor": [[1.51, 0, 0], [0, 2.6, -1.45], [0, -1.55, 1.27]]}, {"site": "C2", "mean": 1.01, "tensor": [[1.51, 0, -0.95], [0, 0.48, 0], [-1.07, 0, 1.05]]}, {"site": "C3", "mean": 1.58, "tensor": [[3.14, 0, 0.51], [0, 1.22, 0], [0.26, 0, 0.36]]}, {"site": "C4", "mean": 1.62, "tensor": [[0.92, -0.61, 0.99], [-0.69, 1.95, -0.87], [0.98, -0.82, 1.97]]}, {"site": "O1", "mean": -1.63, "tensor": [[-1.15, 0.21, 0.08], [0.69, -2.28, -1.09], [0.42, -1.13, -1.45]]}, {"site": "O2", "mean": -1.48, "tensor": [[-2.55, 0.54, 0.31], [0.05, -1.22, 0.02], [0.14, -0.08, -0.68]]}, {"site": "O3", "mean": -1.47, "tensor": [[-1.04, 0.56, -0.53], [0.42, -2.02, 0.42], [-0.57, 0.83, -1.35]]}, {"site": "O4", "mean": -1.49, "tensor": [[-1.22, 0.3, 0.78], [0.49, -1.28, -0.88], [0.76, -0.4, -1.97]]}]}, "ground_state": {"method": "r²SCAN+rVV10", "program": "dft", "energy_above_hull_meV_per_atom": 121, "magnetic_order": "none"}, "run_times": {"this_property": ["HSE06 single point (50 atoms, 6 k-points): 45 s on 16 vCPUs (Intel Xeon).", "HSE06 DFPT permittivity and Born charges with their ground state (50 atoms, 6 k-points, further k-points of its own for the field's response): 66 s on 16 vCPUs (AMD EPYC).", "Together these used 30 vCPU-minutes."]}}